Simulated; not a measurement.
{"formula": "Ag6W3O8(TeO3)4", "space_group": "C2/c", "property": "point defect", "of": {"defect": "N on O's site", "site": ["O", "8f", 0.2278, 0.4119, 0.4474]}, "method": {"name": "HSE06 supercell at one k-point, with the atoms held where r²SCAN left them after a search in PBEsol, and corrected for its size", "program": "VASP 6.6.1, with our DFT code for the band gap and the permittivities, and pydefect 0.10.1 for the correction", "known_error": "Only two deep acceptors' levels were checked, which were 0.06 and 0.13 eV deeper than measured; it binds localised holes less deeply than our study in r²SCAN, by up to 2 eV in the widest gaps."}, "notes": ["Only the nearest neighbours are listed, so longer bonds may be left out.", "In such a compound of W, HSE06's gap may be too wide as well as too narrow, and the levels' depths err with it.", "The remaining notes are on the crystal's structure and ground state.", "r²SCAN puts Cu's and Ag's filled d levels too high, so such a compound's gap is typically 0.8 to 1.5 eV too narrow, and can close.", "With spin–orbit coupling a gap in r²SCAN is usually too narrow, so it needn't be nearer the real one than the gap without."], "caution": "Some of these results are doubtful; see the notes after them.", "values": {"host_band_gap_eV": 3.89, "stable_charges": null, "transition_levels": [{"charges": "+1/-1", "above_valence_band_eV": null, "below_conduction_band_eV": null}]}, "structure": {"cell": {"a": 29.822, "b": 6.733, "c": 9.532, "beta": 91.77}, "sites": [["Ag", "8f", 0.0289, 0.1014, 0.4054], ["Ag", "8f", 0.1062, 0.15, 0.7025], ["Ag", "8f", 0.1846, 0.1819, 0.9814], ["W", "4e", 0, 0.5645, 0.25], ["W", "8f", 0.1648, 0.3074, 0.344], ["Te", "8f", 0.08, 0.3584, 0.037], ["Te", "8f", 0.2293, 0.3687, 0.6455], ["O", "8f", 0.0296, 0.3053, 0.1482], ["O", "8f", 0.0329, 0.2726, 0.6518], ["O", "8f", 0.0463, 0.4968, 0.8893], ["O", "8f", 0.0828, 0.1156, 0.9465], ["O", "8f", 0.1248, 0.1861, 0.2304], ["O", "8f", 0.1473, 0.4392, 0.8369], ["O", "8f", 0.1499, 0.2374, 0.5163], ["O", "8f", 0.2075, 0.367, 0.1743], ["O", "8f", 0.2091, 0.0567, 0.336], ["O", "8f", 0.2278, 0.4119, 0.4474]], "relaxed_in": "r²SCAN", "starting_structure": "a measured one from the Crystallography Open Database"}, "ground_state": {"method": "r²SCAN", "program": "our DFT code", "energy_above_hull_meV_per_atom": 10, "magnetic_order": "none"}, "notes_on_the_results": {"notes": ["Charges from +1 to −1 were calculated, in a supercell of 132 atoms whose images lie 11.7 Å apart. There, at one mean-value k-point, away from Γ, VASP relaxed eleven defect structures with PBEsol, and then, with r²SCAN, the best at each charge that the defect held. A relaxation stops, often at its first step in the second functional, once it is predicted to gain under 4 meV more in the first or 8 meV in the second, and that gain is counted. One that runs out of steps may have up to 50 meV left. The size correction (after Kumagai and Oba) uses a static permittivity of 17 to 28 by axis. Of three sites it is on the one that is lowest at a charge of −1, by 0.13 and 0.30 eV in PBEsol. Its other charges were started only there, and on another site its levels may differ. Of the ten sites that O has, only three were calculated.", "VASP then ran HSE06 on three of the defect's structures and on the perfect cell, with the atoms held. Those are the states that were stable in r²SCAN or might become so, and the hybrid hasn't tested any other charge. The valence-band top is the perfect cell's highest level, moved by r²SCAN's step from its k-point to the true top, and the gap of 3.9 eV is HSE06's by our DFT code. These values leave out spin–orbit coupling, which narrows the ground state's gap by 0.11 eV.", "As the Fermi level rises through the gap, the defect's charge seems to go from +1 to −1. (+1/−1) isn't settled: at a charge of 0, the study in r²SCAN, with self-interaction taken out, traps its hole, and the hybrid binds it less than that study does, and by under 0.6 eV if at all, on a structure from that study. Whatever that state's energy, the charges +1 and −1 cross 0.67 eV above the valence-band top and 3.22 eV below the conduction-band bottom, so the acceptor level is at least that deep. The charge of +1 may not be stable at all, since the state at a charge of 0 may lie lower.", "Counting from the valence-band top, the study from r²SCAN's energies, in the same gap, has (+1/0) unsettled at 0.24 eV; (0/−1) at 0.96 eV. That study's energy at a charge of 0 isn't plain r²SCAN's, whose self-interaction tends to spread a carrier. The trapped hole's energy is taken from its orbital, as calculated in the same structure without that carrier.", "At a charge of −1, it has 2 Te at 1.96 to 2.24 Å and 1 W at 2.15 Å, where O had 1 Te at 1.91 Å and 1 W at 2.21 Å, and one Ag atom has moved 0.9 Å towards the defect's site. At a charge of +1, it has 1 O at 1.52 Å, 1 Te at 2.03 Å and 1 W at 2.09 Å, where O had 1 Te at 1.91 Å and 1 W at 2.21 Å, and lies 0.5 Å off the site, and 2 O atoms have moved 0.6 to 0.7 Å off their sites.", "With self-interaction taken out, the study in r²SCAN traps a hole 0.96 eV from the valence-band top, at a charge of 0. Methods can differ by half an eV or more on such a carrier, even on one structure.", "These further numbers aren't settled. A state at a charge of 0 isn't counted, since a carrier is bound less than in r²SCAN with its self-interaction taken out. If it is counted, then by HSE06's own states, at +1, 0 and −1, the metastable (0/−1) lies 0.51 eV above the valence-band top.", "The remaining notes are on the crystal's structure and ground state.", "The ground state's band edges weren't searched for again with spin–orbit coupling, so its gap with that may be too wide."]}, "run_times": {"this_property": ["Our DFT code, r²SCAN single point (66 atoms, 15 k-points): 19 s on 16 vCPUs (AMD EPYC).", "Our DFT code, HSE06 single point with band energies (66 atoms, 6 k-points, bands at 5 k-points): 8.6 min on 32 vCPUs (AMD EPYC).", "Our DFT code, r²SCAN single point with band energies (66 atoms, 25 k-points, bands at 4 k-points): 22 s on 16 vCPUs (AMD EPYC).", "Our DFT code, r²SCAN DFPT Γ-point phonons, permittivity and Born charges with their ground state (66 atoms, 25 k-points, further k-points of its own for the field's response): 34 min on 16 vCPUs (AMD EPYC).", "pydefect, finite-size charge corrections, 19 runs: 2 to 8 s each on 4 vCPUs (AMD EPYC), summing to 66 s.", "Its runs, timed or not, include those on the perfect crystal, and the semilocal search for the defect's structures."]}}